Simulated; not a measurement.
{"formula": "ZrV2Se4", "space_group": "Cm", "property": "magnetic ground state among collinear orders", "method": {"name": "r²SCAN", "program": "dft", "known_error": "On insulators without a U in our tests, it told rightly whether a magnet has a net moment or is an antiferromagnet in 124 of 135, missed measured ordered moments by 0.4 μB on average, and gave an order to 9 of 22 that really have none. Its competing phases and elements may have used any of our builds. Put on one zero, their energies agreed within 0.13 meV per atom in nine of ten, but about one magnetic run in fifty ended in another state."}, "notes": ["The moments are spins alone, and a site's is that within a sphere whose radius is about 0.4 of its atom's shortest bond.", "A label such as V1 counts that element's sites, in the structure's order."], "caution": "Some of these results are doubtful; see the notes after them.", "structure": {"cell": {"a": 13.728, "b": 3.717, "c": 6.501, "beta": 116.84}, "sites": [["Zr", "2a", 0, 0, 0], ["V", "2a", 0.2559, 0, 0.2853], ["V", "2a", 0.5111, 0, 0.5727], ["Se", "2a", 0.1404, 0, 0.8331], ["Se", "2a", 0.3673, 0, 0.7286], ["Se", "2a", 0.626, 0, 0.3228], ["Se", "2a", 0.888, 0, 0.2654]], "relaxed_in": "r²SCAN", "starting_structure": "a calculated one, made by putting other elements into a structure from the Materials Project or the Crystallography Open Database and relaxing it with the learned potential PET-OMat"}, "values": {"magnetic_order": "antiferromagnetic", "kind_of_order_is_decided_in_this_method": true, "net_moment_μB_per_formula_unit": 0.0, "site_moments_μB": {"V1": [2.28, -2.28], "V2": [2.22, -2.22]}, "list_of_orders": [{"order": "the ground state's order (spins opposed in all of the V1–V2 pairs at 3.26 Å, all of the V1–V1 pairs at 3.77 Å, none of the V1–V2 pairs at 4.98 Å and none of the V1–V1 pairs at 6.50 Å)", "energy_meV_per_magnetic_atom": -111}, {"order": "spins opposed in all of the V1–V2 pairs at 3.26 Å, all of the V1–V1 pairs at 3.77 Å, none of the V1–V2 pairs at 4.98 Å and all of the V1–V1 pairs at 6.50 Å", "energy_meV_per_magnetic_atom": -108}, {"order": "spins opposed in all of the V1–V2 pairs at 3.26 Å, none of the V1–V1 pairs at 3.77 Å, all of the V1–V2 pairs at 4.98 Å and all of the V1–V1 pairs at 6.50 Å", "energy_meV_per_magnetic_atom": -92}, {"order": "parallel spins", "energy_meV_per_magnetic_atom": 0}]}, "ground_state": {"method": "r²SCAN", "program": "dft", "energy_above_hull_meV_per_atom": 0}, "notes_on_the_results": {"notes": ["By their coarse meshes of k-points, the list's energies can be several meV off.", "Spins are opposed in all of the V1–V2 pairs at 3.14 Å and in all of the V1–V1 pairs at 3.72 Å. The spins form (110) layers 0.9 to 2.6 Å apart, two up and two down.", "This is the lowest state found from 13 collinear starts. The list's distances and energies, per V, are from rougher runs with fewer k-points, on the structure relaxed from parallel spins. With the two compared states relaxed and with the full k-points, this state lies 130 meV per V below parallel spins. The list leaves out further states, from −82 up. In the list, the state at 0 is a metal.", "In its magnetic order, a distortion shifts atoms by up to 0.02 Å, which is averaged out in the structure that is given.", "Without a U, the gap in r²SCAN of a compound with moments on an open d shell can be several times too narrow."]}}